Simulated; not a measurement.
{"formula": "Ca2Fe22O33", "space_group": "P1", "property": "orbital make-up of the electronic states", "method": {"name": "r²SCAN+U (U = 2.5 eV on Fe), with Löwdin's projections of the states", "program": "our DFT code", "known_error": "In our tests on eleven compounds of Cr to Ni, VASP's U, which acts on other orbitals than our DFT code's, gave the d states 1 to 9 points more of the valence edge, in one made the lowest empty state another band's, and moved the d states' centre up by up to 0.4 eV and the anion's p down by up to 0.6 in the five where those were compared, while another choice of orbitals often changes a share by 10 to 60% of itself."}, "notes": ["Our DFT code projects the states on free atoms' orbitals, made orthogonal by Löwdin's method, and our own script averages over energy, so counts and shares are approximate.", "A shell's centre is the mean energy of the middle 80% of its filled states, over all its element's atoms, and its marks are the means around their 10% and 90% points. Its count includes its share of the bonds, so a formally empty shell has one too.", "What a shell has below the lowest energy that is counted, as in the 2s bands of N, O and F, is left out, so its count can be short.", "Energies are from the valence-band top, and states are counted down to −12 eV. A shell may have gaps between its marks, so its centre is a mean and needn't be a level. Weight in a distant band can pull a mark far out, and the centre too.", "The U lowers the filled states of the shell that it acts on and raises the empty ones, so these figures depend on its size.", "The shares of the highest filled and the lowest empty state are means over any states that are degenerate with them. Those within 0.3 eV can differ, since a flatter band nearby can outweigh that state.", "The rest of the states lies in shells that aren't named, such as most elements' outer s, or in no orbital, as between the atoms. Most metals' empty p shells aren't projected on, so their neighbours' counts and shares take in part of that weight.", "The empty d shell of Ca is projected on for the shares, and not for the counts.", "The d shell of Ca is wide enough to take in part of the neighbours' states, so its weight in the filled states can be too high.", "The remaining notes are on the crystal's structure and ground state.", "In our tests on oxides, the gap in r²SCAN with a U missed measured ones by 0.5 eV on average, and was about as often too wide as too narrow.", "r²SCAN+U can choose the wrong magnetic order, or give one to a crystal that really has none.", "With a U, an order of the d orbitals can distort a crystal far more than it really does."], "caution": "The crystal's structure or ground state is in some doubt; see the notes after the results.", "values": {"filled_shells": {"Fe 3d": {"electrons_per_atom": 5.8, "centre_eV": -6.33, "lower_mark_eV": -8.3, "upper_mark_eV": -2.3}, "O 2p": {"electrons_per_atom": 5.2, "centre_eV": -4.34, "lower_mark_eV": -7.3, "upper_mark_eV": -2.1}}, "shares_within_0.3_eV_of_the_valence_band_top_percent": {"Fe 3d": 89, "O 2p": 10, "the rest": 1}, "shares_within_0.3_eV_of_the_conduction_band_bottom_percent": {"Fe 3d": 93, "O 2p": 5, "the rest": 2}, "shares_of_the_highest_filled_state_percent": {"Fe 3d": 89, "O 2p": 10, "the rest": 1}, "shares_of_the_lowest_empty_state_percent": {"Fe 3d": 93, "O 2p": 4, "the rest": 3}, "other_spins_edge_below_the_valence_band_top_eV": 0.34, "other_spins_edge_above_the_conduction_band_bottom_eV": 0.52, "top_and_bottom_have_opposite_spins": false}, "structure": {"cell": {"a": 5.932, "b": 5.941, "c": 20.951, "alpha": 82.11, "beta": 82.01, "gamma": 60.18}, "sites": [["Ca", "1a", 0, 0, 0], ["Ca", "1a", 0.0928, 0.0908, 0.7069], ["Fe", "1a", 0.0464, 0.045, 0.3534], ["Fe", "1a", 0.0462, 0.5451, 0.3534], ["Fe", "1a", 0.0471, 0.3648, 0.8533], ["Fe", "1a", 0.1363, 0.6126, 0.591], ["Fe", "1a", 0.1624, 0.155, 0.5034], ["Fe", "1a", 0.2534, 0.2545, 0.2353], ["Fe", "1a", 0.342, 0.3434, 0.9673], ["Fe", "1a", 0.3865, 0.7022, 0.8534], ["Fe", "1a", 0.4226, 0.4248, 0.7117], ["Fe", "1a", 0.4493, 0.474, 0.117], ["Fe", "1a", 0.4751, 0.9578, 0.1156], ["Fe", "1a", 0.5148, 0.5186, 0.44], ["Fe", "1a", 0.5463, 0.0453, 0.3534], ["Fe", "1a", 0.5779, 0.5716, 0.2668], ["Fe", "1a", 0.6209, 0.6383, 0.59], ["Fe", "1a", 0.6416, 0.1319, 0.591], ["Fe", "1a", 0.6699, 0.6643, 0.9951], ["Fe", "1a", 0.7089, 0.0416, 0.8536], ["Fe", "1a", 0.7515, 0.7466, 0.7395], ["Fe", "1a", 0.8394, 0.8353, 0.4716], ["Fe", "1a", 0.9301, 0.9352, 0.2035], ["Fe", "1a", 0.9567, 0.4532, 0.1158], ["O", "1a", 0.0054, 0.407, 0.9521], ["O", "1a", 0.0472, 0.0232, 0.8529], ["O", "1a", 0.0868, 0.4587, 0.7546], ["O", "1a", 0.1098, 0.6006, 0.1727], ["O", "1a", 0.1185, 0.1164, 0.174], ["O", "1a", 0.1844, 0.7017, 0.408], ["O", "1a", 0.1993, 0.1789, 0.4105], ["O", "1a", 0.2834, 0.7446, 0.6435], ["O", "1a", 0.311, 0.312, 0.0636], ["O", "1a", 0.3122, 0.2786, 0.6435], ["O", "1a", 0.3446, 0.8094, 0.0634], ["O", "1a", 0.3935, 0.3715, 0.8621], ["O", "1a", 0.3939, 0.9064, 0.2992], ["O", "1a", 0.4025, 0.6401, 0.9503], ["O", "1a", 0.4032, 0.3804, 0.2953], ["O", "1a", 0.4559, 0.685, 0.7566], ["O", "1a", 0.4848, 0.4805, 0.532], ["O", "1a", 0.4948, 0.9774, 0.5349], ["O", "1a", 0.5976, 0.1184, 0.1719], ["O", "1a", 0.6079, 0.6099, 0.1748], ["O", "1a", 0.6355, 0.0072, 0.9506], ["O", "1a", 0.689, 0.7101, 0.4115], ["O", "1a", 0.6914, 0.0838, 0.7564], ["O", "1a", 0.6989, 0.1838, 0.4077], ["O", "1a", 0.7025, 0.7267, 0.8451], ["O", "1a", 0.7475, 0.3093, 0.6437], ["O", "1a", 0.7796, 0.3452, 0.0636], ["O", "1a", 0.7815, 0.7786, 0.6433], ["O", "1a", 0.8102, 0.7813, 0.0628], ["O", "1a", 0.8932, 0.9115, 0.2963], ["O", "1a", 0.9082, 0.3882, 0.2988], ["O", "1a", 0.9765, 0.4898, 0.5342], ["O", "1a", 0.9791, 0.9687, 0.5328]], "relaxed_in": "r²SCAN+U (U = 2.5 eV on Fe)", "starting_structure": "a measured one from the Crystallography Open Database"}, "ground_state": {"method": "r²SCAN+U", "program": "our DFT code", "energy_above_hull_meV_per_atom": 18, "magnetic_order": "ferrimagnetic"}, "notes_on_the_results": {"notes": ["The remaining notes are on the crystal's structure and ground state.", "An atom of Fe has a shortest bond of 2.04 Å, against 2.18 in the starting structure.", "The crystal's relaxation began in space group R32 with 57 atoms in the primitive cell, and didn't keep that symmetry.", "The electrons with a U may settle in several states, and this is the lowest that a search found in this cell."]}, "run_times": {"this_property": ["Our DFT code, r²SCAN+U single point with density of states, with its SCF unconverged (57 atoms, 108 k-points, 363-point k-mesh for the density of states, spin-polarised): 36 min on 32 vCPUs (AMD EPYC).", "Our DFT code, r²SCAN+U single point with density of states, out of memory (57 atoms, 108 k-points, 363-point k-mesh for the density of states, spin-polarised): 11 s on 32 vCPUs (AMD EPYC).", "Our DFT code, r²SCAN+U single point with density of states, 2 runs (57 atoms, 108 k-points, 363-point k-mesh for the density of states, spin-polarised): 42 to 43 min each on 32 vCPUs (AMD EPYC).", "Together these used 65 vCPU-hours.", "Of these, the runs added for the analysis of the shells (methods run: r²SCAN+U) used 42 vCPU-hours.", "Of these, the runs added for the analysis of the band edges (methods run: r²SCAN+U) used 23 vCPU-hours.", "A calculation may also rest on runs that weren't added for it."]}}